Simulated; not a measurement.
{"formula": "TaV2C", "space_group": "Cmcm", "property": "relaxed structure and formation energy", "method": {"name": "r²SCAN", "program": "dft", "known_error": "On alloys and other crystals with few anions or none in our tests, it missed measured formation enthalpies by 0.05 eV per atom and volumes by 1.5% on average. Its competing phases and elements may have used any of our builds. Put on one zero, their energies agreed within 0.13 meV per atom in nine of ten, but about one magnetic run in fifty ended in another state."}, "notes": ["A learned potential took the relaxation's first steps, and DFT finished it. No distortion of lower symmetry was looked for, except any that an order of spins or orbitals brings, so the crystal may be unstable against one.", "The values with spin–orbit coupling rest on a further run, with no atom moved. All the others leave it out.", "The hull is built from a list of measured and predicted phases of these elements, in the same method. Most of those were relaxed by a learned potential and then loosely by DFT, which in a few left the potential's cell as it was.", "In our tests the cohesive energies of 22 transition metals missed by 0.4 eV per atom on average, and a compound carries its elements' errors in proportion.", "The states at the Fermi level are averaged over about 0.1 eV.", "The formation energy is relative to bcc Ta, bcc V and graphite.", "Our list of phases has no other structure of this formula, so none was compared."], "values": {"formation_energy_eV_per_atom": -0.439, "energy_above_hull_meV_per_atom": 56, "cohesive_energy_eV_per_atom": 6.67, "band_gap_eV": 0.0, "states_at_fermi_level_per_eV_per_atom": 0.36, "unenhanced_sommerfeld_coefficient_mJ_per_K2_per_mol_of_atoms": 0.85, "density_g_per_cm3": 10.39, "volume_Å3_per_atom": 11.78, "magnetic_order": "none", "formation_energy_with_spin_orbit_eV_per_atom": -0.438, "band_gap_with_spin_orbit_eV": 0.0, "states_at_fermi_level_with_spin_orbit_per_eV_per_atom": 0.37, "dimensions_of_bonding": 3, "is_polar": false, "nearest_neighbours_Å": {"V–C": 2.18, "Ta–C": 2.44}, "neighbours": {"Ta": "3 C (2 at 2.44 and 1 at 2.53 Å), 10 V (4 at 2.70, 4 at 2.81 and 2 at 2.97 Å) and 2 Ta at 3.08 Å", "V": "3 C (2 at 2.18 and 1 at 2.31 Å), 6 V (2 at 2.39 and 4 at 2.68 to 3.08 Å) and 5 Ta (2 at 2.70, 2 at 2.81 and 1 at 2.97 Å)", "C": "6 V (4 at 2.18 and 2 at 2.31 Å) and 3 Ta (2 at 2.44 and 1 at 2.53 Å)"}, "lowest_mixture_of_other_formulas": [{"formula": "V2C", "space_group": "Pnma", "share_of_atoms": 0.5, "formation_energy_eV_per_atom": -0.572, "structure_is_by_analogy": true}, {"formula": "Ta2C", "space_group": "P-3m1", "share_of_atoms": 0.25, "formation_energy_eV_per_atom": -0.698, "structure_is_from": "the Materials Project"}, {"formula": "TaV2", "space_group": "P6_3/mmc", "share_of_atoms": 0.25, "formation_energy_eV_per_atom": -0.136, "structure_is_by_analogy": true}], "energy_above_that_mixture_meV_per_atom": 56}, "structure": {"cell": {"a": 3.077, "b": 8.836, "c": 6.934}, "sites": [["Ta", "4c", 0, 0.044, 0.25], ["V", "8f", 0, 0.3432, 0.0565], ["C", "4c", 0, 0.7577, 0.25]], "relaxed_in": "r²SCAN", "before_relaxation": {"source": "a calculated one from the Alexandria database", "space_group": "Cmcm", "cell": {"a": 3.095, "b": 8.883, "c": 6.97}, "sites": [["Ta", "4c", 0, 0.0448, 0.25], ["V", "8f", 0, 0.3438, 0.057], ["C", "4c", 0, 0.7579, 0.25]]}}, "notes_on_the_results": {"notes": ["Through its 3 C, Ta shares edges with 2 V, and corners with 6 Ta (Ta–C–Ta 78 to 141°) and 14 V. Through its 3 C, V shares edges with 1 Ta and 3 V, and corners with 7 Ta and 9 V (V–C–V 90 to 139°).", "The V₂C in the mixture lies 9 meV per atom below a measured form, which is in space group Pbcn (COD 1533881).", "The TaV₂ in the mixture lies 15 meV per atom below a measured form, which is in space group Fd-3m (COD 1527465).", "No lower state came from starting with parallel or opposed spins."]}, "run_times": {"relaxation_and_ground_state": ["The learned potential PET-OMat, first guess at the structure, which DFT may not use (8 atoms): 11 s on 4 vCPUs (AMD EPYC).", "r²SCAN single point, 6 runs (8 atoms): from 9 s (96 k-points, spin-polarised) to 23 s (400 k-points, spin-polarised, light settings) on 4 vCPUs (Intel Xeon), summing to 97 s.", "r²SCAN single point, 4 runs (spin-polarised, light settings): from 4 s (8 atoms, 400 k-points) to 18 s (16 atoms, 200 k-points) on 16 vCPUs, summing to 50 s.", "r²SCAN relaxation, 2 runs (8 atoms): 47 s (960 k-points, 4 steps) and 51 s (432 k-points, 7 steps) on 4 vCPUs.", "r²SCAN single point with band energies (8 atoms, 432 k-points, bands at 396 k-points): 12 s on 4 vCPUs (AMD EPYC 9R45).", "r²SCAN single point with density of states (8 atoms, 300 k-points, 2,400-point k-mesh for the density of states): 5 s on 16 vCPUs (AMD EPYC).", "r²SCAN+SOC single point with density of states (8 atoms, 300 k-points, 2,400-point k-mesh for the density of states): 35 s on 16 vCPUs (Intel Xeon).", "Together these used 39 vCPU-minutes."]}}